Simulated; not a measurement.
{"formula": "NiPtCuGa", "space_group": "Pmmm", "property": "orbital make-up of the electronic states", "method": {"name": "r²SCAN, with Löwdin's projections of the states", "program": "our DFT code", "known_error": "In our tests on 61 crystals, our DFT code and VASP agreed within 0.05 eV on a centre and 1 point on a share nine times in ten, but another choice of orbitals often changes a share by 10 to 60% of itself, and typically moves a centre by 0.1 eV, or by 0.3 for an early metal's d and 0.7 for a metal's p."}, "notes": ["Our DFT code projects the states on free atoms' orbitals, made orthogonal by Löwdin's method, and our own script averages over energy, so counts and shares are approximate.", "A shell's centre is the mean energy of the middle 80% of its filled states, over all its element's atoms, and its marks are the means around their 10% and 90% points. Its count includes its share of the bonds, so a formally empty shell has one too.", "Energies are from the Fermi level, and states are counted down to −12 eV, or −17 for Ga 4s and Ga 4p. A shell may have gaps between its marks, so its centre is a mean and needn't be a level. Weight in a distant band can pull a mark far out, and the centre too.", "Densities of states are of both spins, and are converged to about 5%, except beside narrow peaks and in dips. Those at the Fermi level are averaged over about 0.1 eV, so beside a steep edge they take in its tail.", "The rest of the states lies in shells that aren't named, such as most elements' outer s, or in no orbital, as between the atoms. Most metals' empty p shells aren't projected on, so their neighbours' counts and shares take in part of that weight.", "These states are calculated without spin–orbit coupling, which would split Pt 5d."], "structure": {"cell": {"a": 3.561, "b": 3.777, "c": 3.785}, "sites": [["Ni", "1a", 0, 0, 0], ["Pt", "1g", 0, 0.5, 0.5], ["Cu", "1d", 0.5, 0, 0.5], ["Ga", "1f", 0.5, 0.5, 0]], "relaxed_in": "r²SCAN", "starting_structure": "a calculated one from the Alexandria database"}, "values": {"filled_shells": {"Ni 3d": {"electrons_per_atom": 8.9, "centre_eV": -1.48, "lower_mark_eV": -3.6, "upper_mark_eV": -0.6}, "Pt 5d": {"electrons_per_atom": 9.0, "centre_eV": -3.81, "lower_mark_eV": -5.8, "upper_mark_eV": -1.3}, "Cu 3d": {"electrons_per_atom": 9.7, "centre_eV": -2.98, "lower_mark_eV": -4.7, "upper_mark_eV": -1.5}, "Ga 4s": {"electrons_per_atom": 1.3, "centre_eV": -7.28, "lower_mark_eV": -10.0, "upper_mark_eV": -1.2}, "Ga 4p": {"electrons_per_atom": 2.4, "centre_eV": -4.63, "lower_mark_eV": -7.8, "upper_mark_eV": -1.5}}, "states_at_the_fermi_level_per_eV_per_atom": 0.28, "mean_states_per_eV_per_atom_in_ranges_from_the_fermi_level": {"−1.5 to 0 eV": 1.46, "−0.3 to 0 eV": 0.32, "0 to 0.3 eV": 0.23, "0 to 1.5 eV": 0.31}, "shares_at_the_fermi_level_percent": {"Ni 3d": 42, "Pt 5d": 17, "Ga 4p": 15, "Ga 4s": 8, "Cu 3d": 7, "the rest": 11}, "states_at_the_fermi_level_per_eV_per_atom_of_its_element": {"Ni 3d": 0.48, "Pt 5d": 0.19, "Cu 3d": 0.081, "Ga 4s": 0.086, "Ga 4p": 0.17}}, "ground_state": {"method": "r²SCAN", "program": "our DFT code", "energy_above_hull_meV_per_atom": 0, "magnetic_order": "none"}, "notes_on_the_results": {"notes": ["Within 1.5 eV of the Fermi level the density of states, per eV and atom and averaged over about 0.1 eV, is highest (2.53) at −1.20 eV. It stays above half of that from −1.58 to −0.58 eV, which reaches beyond those 1.5 eV. Within 1.5 eV of the Fermi level it is lowest (0.19) at +0.30 eV."]}, "run_times": {"this_property": ["Our DFT code, r²SCAN single point with density of states (4 atoms, 900 k-points, 5,202-point k-mesh for the density of states): 36 s on 4 vCPUs (AMD EPYC)."]}}